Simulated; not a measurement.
{"formula": "Ni3RhTe8", "space_group": "C2/m", "property": "electric field gradients and quadrupole couplings", "method": {"name": "r²SCAN+rVV10", "program": "our DFT code", "known_error": "In our tests on 74 crystals, 83 quadrupole couplings of various elements lay typically 10% from the measured ones, and within 25% four times in five, though small ones can be far off."}, "notes": ["The gradients are for atoms at rest. Vzz is the tensor's principal value of largest size. A coupling is the size of eQVzz/h, for the isotope's tabulated quadrupole moment Q (Stone, IAEA, INDC(NDS)-0833, 2021). A site's number counts its element's sites in the structure's order.", "Spin–orbit coupling is left out, which can move the gradients at and beside Te. In our tests it moved some heavy elements' by next to nothing, and Bi's in Bi₂Se₃ by over half."], "caution": "Some of these results are doubtful; see the notes after them.", "structure": {"cell": {"a": 10.591, "b": 7.771, "c": 8.545, "beta": 128.03}, "sites": [["Ni", "2a", 0, 0, 0], ["Ni", "4f", 0.25, 0.25, 0.5], ["Rh", "2b", 0, 0.5, 0], ["Te", "4i", 0.0475, 0, 0.334], ["Te", "4i", 0.4517, 0, 0.6599], ["Te", "8j", 0.2088, 0.2462, 0.1672]], "relaxed_in": "r²SCAN+rVV10", "starting_structure": "a calculated one from the Alexandria database"}, "values": {"sites": {"Ni1": {"Vzz_1e21_V_per_m2": 1.26, "asymmetry": 0.25, "Vzz_axis": "at 76° to its shortest bond (to Te)", "isotope": "61Ni", "quadrupole_coupling_size_MHz": 4.94, "highest_NQR_line_MHz": 2.49}, "Ni2": {"Vzz_1e21_V_per_m2": 0.95, "asymmetry": 0.73, "Vzz_axis": "at 60° to its shortest bond (to Te)", "isotope": "61Ni", "quadrupole_coupling_size_MHz": 3.74, "highest_NQR_line_MHz": 2.03}, "Rh": {"Vzz_1e21_V_per_m2": 3.13, "asymmetry": 0.2}, "Te1": {"Vzz_1e21_V_per_m2": 8.56, "asymmetry": 0.19}, "Te2": {"Vzz_1e21_V_per_m2": 14.5, "asymmetry": 0.47}, "Te3": {"Vzz_1e21_V_per_m2": 13.2, "asymmetry": 0.7}}}, "ground_state": {"method": "r²SCAN+rVV10", "program": "our DFT code", "energy_above_hull_meV_per_atom": 2, "magnetic_order": "none"}, "notes_on_the_results": {"notes": ["At Ni1, a coarser mesh of k-points changes the gradient by 12%.", "At Ni2, a coarser mesh of k-points changes the gradient by 12%.", "By Löwdin's projections, Ni1's d orbitals hold 8.82 electrons, and dxy + dx²−y² − (dxz + dyz)/2 − dz² is −0.01, with z along the axis of Vzz; Ni2's d orbitals hold 8.83 electrons, and dxy + dx²−y² − (dxz + dyz)/2 − dz² is −0.02, with z along the axis of Vzz. These counts move charge from anions to cations, so they compare only between sites with like neighbours, and to about 0.03 electron. A positive imbalance makes Vzz more positive, but uneven p orbitals, which aren't counted, often outweigh it.", "The gradient at Ni1 and Ni2 is less sure than the known error says. In our repeats of gradients over 0.3 × 10²¹ V/m² that passed our other checks, our DFT code's and VASP's sizes differed by over a quarter at 17 of 48 sites of Ni and 12 of 44 of Ir, against 4% of all others.", "At Rh, Te1, Te2 and Te3, a coarser mesh of k-points may change the gradient by up to a quarter, or by 0.04 × 10²¹ V/m² where it is small."]}, "run_times": {"this_property": ["Our DFT code, r²SCAN+rVV10 single point with electric field gradients, 2 runs (12 atoms): 21 s (336 k-points) and 34 s (640 k-points) on 16 vCPUs (AMD EPYC).", "Our DFT code, r²SCAN+rVV10 single point (12 atoms, 336 k-points): 29 s on 16 vCPUs (AMD EPYC).", "Together these used 22 vCPU-minutes."]}}